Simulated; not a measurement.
{"material": "amorphous Y₀.₉Sc₀.₁O₁.₅ on 4H-SiC", "family": "amorphous insulators on GaN and silicon carbide", "design": {"channel": "4H-SiC", "host": "Y", "guest": "Sc", "share": 0.1, "nitrogen": 0}, "what": "one cell of amorphous Y₀.₉Sc₀.₁O₁.₅", "formula": "Sc4Y36O60", "method": "Quenched from the melt with the learned potential PET-MAD, which also gave the vibrations, and relaxed with its cell in r²SCAN (our DFT code). The gap with vibrations is from one snapshot, so its difference from the gap at rest is noisy. A gap is at Γ. It passes over one filled level for every 20 anions, and up to as many empty ones that are spread over fewer than ten atoms. The optical permittivity is from r²SCAN in VASP.", "check_against_measurements": {"summary": "Barriers for holes were compared with 18 photoemission values from three groups, mostly of simple oxides on GaN. A change of insulator within one group's values was 0.63 eV off, against 1.03 eV for predicting no change, but among the metal oxides alone it was hardly better than predicting no change. Barriers for electrons failed the same check (1.6 eV off, no better than no change), and oxynitrides, the interface's own dipole and the other properties are unchecked.", "properties": {"barrier for holes": {"bar": "missed, with an error in a change of 0.63 eV, where 0.5 was allowed and predicting no change gives 1.03", "least_change_taken_as_resolved": "0.65 eV"}}, "failed": {"barrier for electrons": "an error in a change of 1.63 eV, against a bar of 0.50 and 1.60 for predicting no change"}}, "known_limit": "Against 12 measured cases on GaN and SiC, ten of this method's conduction edges were within about 0.8 eV, as often high as low. MgO's was about 3 eV too low, and that of an oxide of Al and Ti 1.5 eV too high. So a change in the barrier for electrons between insulators was no better than predicting none.", "caveats": ["By our own rule, a cell is partly crystallised if its cations' strongest Bragg peak is over half a perfect crystal's. Glassy ones have 0.15 to 0.4 of it, and some lie between.", "The hybrid's gaps of these glasses can miss those of real films by about 2 eV either way. Silica's is 9.9 eV against a measured 8.9 (Afanas'ev and Stesmans, 2000), and MgO's barriers on GaN are 2.3 eV for holes and 0.1 for electrons, against a measured 1.2 and 2.8 (Supardan and colleagues, 2019)."], "quench_ps": 13.8, "partly_crystallised": false, "density_g_cm3": 4.885, "optical_permittivity_zz": 3.856, "gap_ev": {"r2scan": 4.181, "hse06": 5.18, "dielectric_dependent_pbe0": 6.001, "dielectric_dependent_pbe0_with_vibrations": 5.782}, "cations": {"Sc": {"anions_around": 5.5, "median_bond_angstrom": 2.107}, "Y": {"anions_around": 6.25, "median_bond_angstrom": 2.291}}, "largest_force_left_ev_angstrom": 0.028, "structure_from_learned_potential": {"lattice_angstrom": [[11.435, 0.0, 0.0], [0.0, 11.435, 0.0], [0.0, 0.0, 11.435]], "sites_fractional": [["O", 0.3915, 0.8925, 0.5395], ["Y", 0.6274, 0.2592, 0.6214], ["Y", 0.0126, 0.0759, 0.8869], ["O", 0.887, 0.9352, 0.8058], ["Y", 0.1896, 0.2126, 0.3976], ["O", 0.9898, 0.9721, 0.051], ["Y", 0.1985, 0.6251, 0.822], ["Y", 0.5247, 0.0343, 0.1286], ["O", 0.684, 0.2005, 0.3196], ["Y", 0.7728, 0.3645, 0.317], ["Y", 0.7478, 0.2843, 0.0194], ["O", 0.413, 0.0419, 0.3069], ["O", 0.1569, 0.0887, 0.2451], ["O", 0.7705, 0.6745, 0.9117], ["O", 0.5819, 0.3495, 0.9301], ["Y", 0.2457, 0.4863, 0.3127], ["O", 0.8035, 0.2802, 0.5551], ["O", 0.1337, 0.5504, 0.1643], ["Y", 0.0564, 0.5514, 0.5488], ["O", 0.6306, 0.7353, 0.1415], ["O", 0.3534, 0.721, 0.8696], ["Y", 0.7471, 0.8054, 0.6262], ["O", 0.1585, 0.6925, 0.6413], ["O", 0.7238, 0.5646, 0.2949], ["O", 0.0168, 0.149, 0.4472], ["O", 0.2774, 0.1832, 0.572], ["O", 0.6065, 0.4004, 0.4689], ["O", 0.0922, 0.2266, 0.0058], ["O", 0.6341, 0.9041, 0.5139], ["Y", 0.779, 0.4832, 0.5864], ["Y", 0.0328, 0.4082, 0.0928], ["Y", 0.9107, 0.8122, 0.9586], ["O", 0.4734, 0.3348, 0.7114], ["O", 0.1439, 0.9435, 0.8137], ["O", 0.2602, 0.4652, 0.7383], ["O", 0.8542, 0.4487, 0.002], ["Y", 0.303, 0.898, 0.9262], ["O", 0.0839, 0.4755, 0.9137], ["Y", 0.4767, 0.1953, 0.8696], ["Y", 0.5386, 0.5653, 0.3979], ["O", 0.8897, 0.2886, 0.176], ["O", 0.6611, 0.3972, 0.1558], ["O", 0.1382, 0.6259, 0.3921], ["Y", 0.9904, 0.2662, 0.594], ["Sc", 0.73, 0.0292, 0.8695], ["O", 0.9008, 0.4899, 0.4295], ["Y", 0.0092, 0.9514, 0.4213], ["Y", 0.0248, 0.8365, 0.6902], ["Y", 0.1777, 0.3302, 0.8461], ["O", 0.6204, 0.1221, 0.7532], ["Y", 0.3321, 0.3843, 0.5786], ["Y", 0.262, 0.2091, 0.11], ["O", 0.6318, 0.876, 0.7716], ["Y", 0.5321, 0.4894, 0.8192], ["O", 0.5303, 0.581, 0.9931], ["O", 0.1537, 0.8512, 0.3415], ["Y", 0.4853, 0.4062, 0.0922], ["Y", 0.5143, 0.9828, 0.656], ["O", 0.8421, 0.1594, 0.9078], ["O", 0.7042, 0.4829, 0.7539], ["O", 0.5596, 0.1223, 0.5145], ["O", 0.4204, 0.5335, 0.2274], ["Y", 0.7776, 0.8592, 0.1977], ["Y", 0.7385, 0.0507, 0.4253], ["O", 0.8728, 0.0129, 0.2882], ["O", 0.2369, 0.7929, 0.1001], ["Sc", 0.496, 0.9092, 0.3944], ["O", 0.8746, 0.9296, 0.5542], ["Y", 0.8993, 0.5398, 0.8423], ["Y", 0.2616, 0.7592, 0.4854], ["Y", 0.7345, 0.5805, 0.0989], ["Sc", 0.8283, 0.6499, 0.4042], ["Y", 0.6083, 0.7773, 0.938], ["Y", 0.4232, 0.7046, 0.1287], ["O", 0.8977, 0.7067, 0.1206], ["O", 0.3664, 0.5649, 0.4861], ["O", 0.4044, 0.7845, 0.3107], ["O", 0.0948, 0.1832, 0.7406], ["Y", 0.0715, 0.7154, 0.2233], ["O", 0.1385, 0.9341, 0.5699], ["O", 0.017, 0.7031, 0.842], ["Y", 0.9815, 0.1178, 0.1761], ["O", 0.3716, 0.0395, 0.7833], ["O", 0.4522, 0.2313, 0.1647], ["O", 0.679, 0.6492, 0.5132], ["O", 0.9097, 0.784, 0.3376], ["Sc", 0.2222, 0.0531, 0.6724], ["O", 0.9535, 0.4409, 0.6811], ["O", 0.3273, 0.0425, 0.0569], ["O", 0.3353, 0.3125, 0.958], ["O", 0.1637, 0.3264, 0.2318], ["Y", 0.4977, 0.2177, 0.3545], ["O", 0.4715, 0.8727, 0.0345], ["O", 0.3516, 0.3318, 0.3902], ["Y", 0.2701, 0.9359, 0.2228], ["O", 0.6141, 0.1213, 0.9883], ["O", 0.7381, 0.909, 0.0078], ["O", 0.6333, 0.9569, 0.2803], ["O", 0.1377, 0.3778, 0.5064], ["O", 0.8959, 0.6717, 0.5991]]}, "structure_after_r2scan": {"lattice_angstrom": [[11.183, -0.34, -0.371], [-0.34, 11.548, -0.161], [-0.371, -0.161, 11.45]], "sites_fractional": [["O", 0.402, 0.8919, 0.5303], ["Y", 0.6669, 0.2696, 0.6256], ["Y", 0.0046, 0.0619, 0.8792], ["O", 0.8727, 0.9159, 0.7893], ["Y", 0.1894, 0.2159, 0.3856], ["O", 0.0011, 0.953, 0.0374], ["Y", 0.2052, 0.6185, 0.8217], ["Y", 0.527, 0.0499, 0.1412], ["O", 0.6728, 0.1893, 0.276], ["Y", 0.7846, 0.3564, 0.3335], ["Y", 0.7429, 0.2771, 0.0487], ["O", 0.4157, 0.0448, 0.3059], ["O", 0.1503, 0.0867, 0.2331], ["O", 0.7526, 0.6427, 0.8979], ["O", 0.5973, 0.3594, 0.9448], ["Y", 0.2358, 0.4871, 0.3194], ["O", 0.8173, 0.2393, 0.5062], ["O", 0.1174, 0.5434, 0.174], ["Y", 0.0436, 0.537, 0.5463], ["O", 0.6378, 0.6872, 0.2002], ["O", 0.3606, 0.7326, 0.8811], ["Y", 0.7262, 0.8148, 0.6412], ["O", 0.1592, 0.6826, 0.6431], ["O", 0.6831, 0.6931, 0.4645], ["O", 0.0344, 0.1252, 0.4543], ["O", 0.2576, 0.2117, 0.5922], ["O", 0.6258, 0.3947, 0.4569], ["O", 0.0899, 0.2221, 0.9888], ["O", 0.6496, 0.9376, 0.5226], ["Y", 0.7185, 0.5381, 0.5726], ["Y", 0.0353, 0.3946, 0.0861], ["Y", 0.9021, 0.7976, 0.9477], ["O", 0.502, 0.3464, 0.7032], ["O", 0.1437, 0.9486, 0.8115], ["O", 0.2724, 0.4657, 0.7392], ["O", 0.8552, 0.4345, 0.9955], ["Y", 0.3112, 0.9121, 0.9163], ["O", 0.099, 0.4746, 0.9197], ["Y", 0.4835, 0.2153, 0.8552], ["Y", 0.5199, 0.624, 0.3516], ["O", 0.8978, 0.2853, 0.1891], ["O", 0.6721, 0.4195, 0.1791], ["O", 0.1171, 0.6281, 0.3972], ["Y", 0.0046, 0.2566, 0.5816], ["Sc", 0.71, 0.0252, 0.8896], ["O", 0.8636, 0.5183, 0.4311], ["Y", 0.0198, 0.9409, 0.4121], ["Y", 0.0272, 0.8178, 0.6882], ["Y", 0.1689, 0.3317, 0.8308], ["O", 0.6406, 0.1394, 0.758], ["Y", 0.348, 0.3946, 0.5848], ["Y", 0.2602, 0.2056, 0.0973], ["O", 0.6105, 0.8986, 0.7724], ["Y", 0.5901, 0.4995, 0.8147], ["O", 0.5294, 0.5861, 0.9859], ["O", 0.1642, 0.8486, 0.3389], ["Y", 0.4801, 0.4137, 0.085], ["Y", 0.5157, 0.0095, 0.6448], ["O", 0.8453, 0.1302, 0.9699], ["O", 0.7459, 0.4324, 0.7259], ["O", 0.563, 0.1425, 0.5082], ["O", 0.4002, 0.5371, 0.2068], ["Y", 0.7629, 0.8432, 0.1941], ["Y", 0.7448, 0.0691, 0.4059], ["O", 0.8722, 0.0079, 0.279], ["O", 0.2313, 0.7866, 0.0951], ["Sc", 0.5014, 0.9162, 0.3911], ["O", 0.8952, 0.8585, 0.5356], ["Y", 0.9113, 0.5194, 0.8304], ["Y", 0.2593, 0.7552, 0.4904], ["Y", 0.7365, 0.5743, 0.0778], ["Sc", 0.8583, 0.7011, 0.4405], ["Y", 0.5787, 0.7651, 0.8993], ["Y", 0.4074, 0.7077, 0.1047], ["O", 0.8898, 0.7, 0.1062], ["O", 0.3656, 0.5798, 0.4659], ["O", 0.4184, 0.7777, 0.3015], ["O", 0.076, 0.1664, 0.7363], ["Y", 0.0677, 0.7104, 0.2147], ["O", 0.1465, 0.922, 0.5727], ["O", 0.0225, 0.6942, 0.8445], ["Y", 0.966, 0.1037, 0.1517], ["O", 0.3729, 0.0506, 0.7755], ["O", 0.4496, 0.2457, 0.1655], ["O", 0.613, 0.646, 0.6949], ["O", 0.9171, 0.7853, 0.3127], ["Sc", 0.2095, 0.0599, 0.6739], ["O", 0.0089, 0.4174, 0.6951], ["O", 0.3293, 0.0387, 0.0585], ["O", 0.3384, 0.3057, 0.9474], ["O", 0.1745, 0.3216, 0.2191], ["Y", 0.5044, 0.2425, 0.3567], ["O", 0.487, 0.8715, 0.0386], ["O", 0.3516, 0.3355, 0.3998], ["Y", 0.2625, 0.9396, 0.2137], ["O", 0.6023, 0.1217, 0.9867], ["O", 0.7296, 0.881, 0.9995], ["O", 0.6312, 0.9482, 0.2754], ["O", 0.1205, 0.3799, 0.4719], ["O", 0.8875, 0.6524, 0.6246]]}, "run_times": ["r²SCAN and HSE06 on the channel's crystal in our DFT code (8 atoms): 8 s on 16 vCPUs (Intel Xeon).", "melt, quench and vibrations of the glass with PET-MAD, 6 runs (100 atoms): 819 to 1,998 s each on 4 vCPUs (AMD EPYC, Intel Xeon).", "r²SCAN relaxation of the glass in our DFT code, 6 runs (100 atoms): 170 to 833 s each on 16 vCPUs (AMD EPYC, Intel Xeon).", "levels of the glass in our DFT code, once with HSE06 and twice with dielectric-dependent PBE0, 6 runs (100 atoms): 193 to 390 s each on 16 vCPUs (AMD EPYC).", "melt and quench of the insulator on the channel with PET-MAD, 10 runs (275 atoms): 743 to 4,496 s each on 16 vCPUs (AMD EPYC, Intel Xeon).", "r²SCAN relaxation of the stack in our DFT code, 10 runs (371 atoms): 189 to 1,110 s each on 16 vCPUs (AMD EPYC, Intel Xeon)."]}